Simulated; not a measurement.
{"step": "Ir(CH2CHCH2)* → Ir(CH2CCH2)* + H*", "face": "Ir(111)", "about": "Part of a network of reactions for the thermal atomic layer deposition of Ir on itself. The slab was cut from the crystal at rev-vdW-DF2's lattice (a = 3.859 Å), and is 11.1 Å thick, with its lowest 67% of atoms held. In rev-vdW-DF2's tests of this slab with Cl, CO and an adatom, a finer k-mesh than the energies' moved an energy of adsorption by up to 0.02 eV (1.0%), a wider cell (where the site was the same) by 0.05 eV (2.3%), and more held layers by 0.06 eV (2.9%), where the percentages are of those energies' mean size.", "method": "Plane-wave PAW DFT in our DFT code. rev-vdW-DF2 made the structures and vibrations, from starts that learned potentials proposed, and r²SCAN+rVV10, optB88-vdW and RPBE are single points on those structures. optB88-vdW is close kin to rev-vdW-DF2, so their agreement shows little, and RPBE has no dispersion, so it binds large fragments too weakly. A star marks what is adsorbed. Each fragment is alone in its cell on a clean face, where a film that grows is crowded and rough. Energies are electronic, with no zero-point energy unless they say so. The slab is Ir96, with its lowest 64 atoms held, in a cell of 1.03 nm² by 27.5 Å, with a dipole correction. Its k-mesh is 2×2 shifted for structures and 3×3 shifted for energies, which are extrapolated from a Gaussian smearing of 0.2 eV. Each energy had a search for lower electronic states. rev-vdW-DF2's also tested for a magnet, and the other methods have spin only where it found one. Wavenumbers are with the slab held still, so by the reduced mass the stretch of a bond to one of its atoms is too low, by up to about half where that atom is much the lighter. Reactants and products are each at their lowest found, and apart, from runs that aren't among those timed here. Atoms count as bonded within 1.22 times the sum of their covalent radii plus 0.1 Å, and hollows of different stacking aren't told apart.", "search": "The learned potential PET-MAD began 18 scans and 40 guesses with the bonds half made, and refined the lowest, which it also tried at 24 other places. Another learned potential climbed from 32 copies of the lowest tops. DFT tried 2 of the lowest paths, and a lower one may exist. Moves between sites and conformers are taken to be faster than the step. One calculator jumped between all these structures, which is the likely cause of any warning on its trajectory's energy.", "known_errors": ["Against 15 barriers of small molecules on Ru, Rh, Ir and NiAl, derived from measurements (three are those of functionals that match molecular beams, one of them RPBE), the mean absolute error was 0.41 eV (46% of the mean size) in rev-vdW-DF2, 0.50 (55%) in r²SCAN+rVV10, 0.35 (39%) in optB88-vdW and 0.16 (18%) in RPBE. On average rev-vdW-DF2 put the 7 from the gas 0.56 eV (77%) too low, the 5 splittings on the surface 0.29 eV (31%) too low and the 3 recombinations 0.28 eV (22%) too high. In rev-vdW-DF2, 29 differences between them of over 0.2 eV (0.87 on average) were 58% off, and 86% had the right sign. So rev-vdW-DF2 missed our pass mark (0.2 eV and 25%, with differences under 50% off and 85% right in sign). RPBE met it. Trends between faces are barely tested. No measured case had a halogen, a precursor or a large ligand, or was on Mo or a silicide.", "In all 26 whole reactions that were checked against tabulated enthalpies (of metal halides, carbonyls and RuO₄), all four methods put the way from the gaseous precursor to the film too far uphill, by a mean 1.6 to 1.9 eV a molecule (47% to 57% of the mean size). Their spread doesn't show this error, and how it's shared among the steps is unknown.", "A random 162 steps were searched again on PET-MAD alone, about three times as hard and from another seed. In rev-vdW-DF2 its top was over 0.1 eV lower (about 14% of a typical barrier) in 24, and that much higher in 11. Only 10 of the lower ones were converged saddles that lead to the products, and those were at most 0.5 eV lower.", "As a test of the program alone, VASP made r²SCAN+rVV10 single points on the same structures for 1099 steps of smaller fragments without spin. Its barriers differed from our DFT code's by a mean 0.004 eV (0.6% of their mean size), and by at most 0.03."], "outcome": "The top is a saddle that was converged on DFT's forces, with a negative curvature along its mode. DFT relaxations from its two sides gave the structures before and after it. Those could stop at 0.05 eV/Å, so either may be a shelf and no true minimum.", "top_above_the_reactants_eV": {"rev-vdW-DF2": 0.97, "r²SCAN+rVV10": 0.95, "optB88-vdW": 1.07, "RPBE": 1.42, "range": "0.47 eV, 43% of their mean size (0.12 eV without RPBE)"}, "reaction_energy_eV": {"rev-vdW-DF2": 0.36, "r²SCAN+rVV10": 0.31, "optB88-vdW": 0.42, "RPBE": 0.82, "range": "0.51 eV, 107% of their mean size (0.11 eV without RPBE)", "signs": "agree"}, "rates": {"about": "By transition-state theory, at kT/h over the highest in free energy of the top and the two sides, with no tunnelling, diffusion or count of equivalent paths. Where two fragments meet, a constant is per site, and is to be multiplied by both coverages. The adsorbate's atoms vibrate harmonically on a rigid slab, with imaginary modes and those under 50 cm⁻¹ raised to that, which understates the entropy of what is loosely bound.", "°C": [200, 300, 400], "forward": {"rev-vdW-DF2_zero_point_change_to_the_top_eV": -0.16, "rev-vdW-DF2_prefactor_over_the_top_at_300_°C_per_s": "5.6e+11", "log10_rate_constant_per_s": {"rev-vdW-DF2": [3.1, 4.7, 5.8], "r²SCAN+rVV10": [3.4, 4.9, 5.9], "optB88-vdW": [2.0, 3.8, 5.0], "RPBE": [-1.7, 0.7, 2.4], "range": [5.1, 4.2, 3.5], "range_without_RPBE": [1.4, 1.1, 0.9]}}, "backward": {"rev-vdW-DF2_zero_point_change_to_the_top_eV": -0.01, "rev-vdW-DF2_prefactor_over_the_top_at_300_°C_per_s": "4.0e+12", "log10_rate_constant_per_s": {"rev-vdW-DF2": [6.2, 7.4, 8.2], "r²SCAN+rVV10": [5.9, 7.1, 7.9], "optB88-vdW": [5.8, 7.0, 7.8], "RPBE": [6.4, 7.5, 8.2], "range": [0.6, 0.5, 0.4], "range_without_RPBE": [0.4, 0.4, 0.4]}}}, "in_rev-vdW-DF2": {"apart": {"Ir(CH2CHCH2)*": "Ir to 3 Ir", "Ir(CH2CCH2)*": "Ir to 3 Ir; C to 1 Ir (×2)", "H*": "H to 1 Ir"}, "along_the_path": {"before": {"eV_against_the_top_on_the_structures_mesh": -0.36, "parting_C5–H6_Å": 1.1, "bonded": "Ir to 3 Ir; C to 1 Ir"}, "top": {"eV_against_the_top_on_the_structures_mesh": 0.0, "parting_C5–H6_Å": 1.49, "bonded": "Ir to 3 Ir; C to 1 Ir (×2); H to 1 Ir"}, "after": {"eV_against_the_top_on_the_structures_mesh": -0.43, "parting_C5–H6_Å": 2.63, "bonded": "Ir to 3 Ir; C to 1 Ir (×2); H to 3 Ir"}}, "at_the_top": {"bonds_to_the_slab_Å": {"Ir1–Ir(s)": [2.46, 2.49, 2.79], "C2–Ir(s)": [2.14], "C5–Ir(s)": [2.17], "H6–Ir(s)": [1.65]}, "own_bonds_Å": {"C2–H3": 1.1, "C2–H4": 1.1, "Ir1–C5": 2.15, "C2–C5": 1.5, "Ir1–C7": 2.1, "C5–C7": 1.45, "C7–H8": 1.1, "C7–H9": 1.1}, "bader_charge_e": -0.05, "bader_charges_e": {"Ir1": 0.14, "C2": -0.1, "H3": 0.03, "H4": 0.04, "C5": -0.17, "H6": 0.04, "C7": -0.13, "H8": 0.05, "H9": 0.04}, "work_function_eV": {"clean": 5.75, "with_it": 4.83}, "d_band_centre_of_the_bonded_atoms_when_clean_eV": -2.13, "largest_move_of_a_slab_atom_Å": 0.19, "wavenumbers_cm-1": "627i 68 96 149 180 221 289 370 443 473 569 572 676 705 865 919 1009 1037 1070 1224 1364 1397 1957 2923 2971 2984 3050", "structure_Å": "Ir1 0.00 0.00 1.97; C2 -2.04 -2.43 2.16; H3 -2.67 -1.67 2.65; H4 -2.18 -3.40 2.66; C5 -0.59 -2.06 2.15; H6 0.25 -3.22 1.73; C7 0.16 -1.61 3.31; H8 1.22 -1.89 3.43; H9 -0.40 -1.51 4.25; Ir(s) -1.44 -0.27 -0.04; Ir(s) 1.49 -0.34 0.05; Ir(s) 0.02 2.06 0.09; Ir(s) -2.70 -2.67 0.14; Ir(s) 0.05 -2.70 0.18"}}, "run_times": ["a search for a fragment's poses with the learned potential PET-MAD (105 atoms): 838 s on 16 vCPUs (AMD EPYC).", "a search for a step's saddles with the learned potential PET-MAD (105 atoms): 1,003 s on 16 vCPUs (AMD EPYC).", "rev-vdW-DF2 search for a saddle and its ends in our DFT code, with the learned potential PET-MAD choosing the steps (105 atoms): 2,035 s on 16 vCPUs (AMD EPYC).", "rev-vdW-DF2 relaxation of a slab in our DFT code (96 atoms): 58 s on 16 vCPUs (AMD EPYC).", "rev-vdW-DF2 single point on a slab in our DFT code, with a search for lower electronic states, 3 runs (96 to 105 atoms): 30 to 832 s each on 16 vCPUs (AMD EPYC).", "r²SCAN+rVV10 single point on a slab in our DFT code, with a search for lower electronic states, 2 runs (96 to 105 atoms): 206 to 394 s each on 16 vCPUs (AMD EPYC).", "optB88-vdW single point on a slab in our DFT code, with a search for lower electronic states, 2 runs (96 to 105 atoms): 52 to 128 s each on 16 vCPUs (AMD EPYC).", "RPBE single point on a slab in our DFT code, with a search for lower electronic states, 2 runs (96 to 105 atoms): 39 to 89 s each on 16 vCPUs (AMD EPYC).", "searches for saddles and their ends with a learned potential, and not DFT (105 atoms): 19 s on one shared H100.", "rev-vdW-DF2 force constants of an adsorbate by finite differences in our DFT code, 2 runs (105 atoms): 865 to 989 s each on 16 vCPUs (AMD EPYC)."]}